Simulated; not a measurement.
{"formula": "Hf4GeSi", "space_group": "I422", "property": "electric field gradients and quadrupole couplings", "method": {"name": "r²SCAN", "program": "dft", "known_error": "In our tests on 74 crystals, 83 quadrupole couplings of various elements lay typically 10% from the measured ones, and within 25% four times in five, though small ones can be far off."}, "notes": ["The gradients are for atoms at rest. Vzz is the tensor's principal value of largest size. A coupling is the size of eQVzz/h, for the isotope's tabulated quadrupole moment Q (Stone, IAEA, INDC(NDS)-0833, 2021).", "Spin–orbit coupling is left out, which can move the gradients at and beside Hf. In our tests it moved some heavy elements' by next to nothing, and Bi's in Bi₂Se₃ by over half."], "caution": "Some of these results are doubtful; see the notes after them.", "values": {"sites": {"Hf": {"Vzz_1e21_V_per_m2": -5.67, "asymmetry": 0.29, "isotope": "177Hf", "quadrupole_coupling_size_MHz": 462, "highest_NQR_line_MHz": 98.2}, "Ge": {"Vzz_1e21_V_per_m2": 11.4, "asymmetry": 0.0, "Vzz_axis": "along c (towards a neighbouring Si)", "isotope": "73Ge", "quadrupole_coupling_size_MHz": 54.2, "highest_NQR_line_MHz": 9.03}, "Si": {"Vzz_1e21_V_per_m2": 4.79, "asymmetry": 0.0}}}, "structure": {"cell": {"a": 6.584, "c": 5.221}, "sites": [["Hf", "8j", 0.3442, 0.8442, 0.25], ["Ge", "2a", 0, 0, 0], ["Si", "2b", 0, 0, 0.5]], "relaxed_in": "r²SCAN", "starting_structure": "a calculated one from the Open Quantum Materials Database"}, "ground_state": {"method": "r²SCAN", "program": "dft", "energy_above_hull_meV_per_atom": 3, "magnetic_order": "none"}, "notes_on_the_results": {"notes": ["By Löwdin's projections, Ge's p orbital along the axis of Vzz holds 0.87 electrons, and the two across it 1.14 each on average. These counts move charge from anions to cations, so they compare only between sites with like neighbours, and to about 0.03 electron. In our tests such counts followed large changes of a gradient, but not always those of about 10%.", "At Hf and Si, a coarser mesh of k-points may change the gradient by up to a quarter, or by 0.04 × 10²¹ V/m² where it is small."]}, "run_times": {"this_property": ["r²SCAN single point with electric field gradients (6 atoms, 16×16×16 k-mesh): 24 s on 16 vCPUs (AMD EPYC).", "r²SCAN single point with electric field gradients (6 atoms, 12×12×12 k-mesh): 39 s on 4 vCPUs (AMD EPYC).", "r²SCAN single point (6 atoms, 768 k-points): 24 s on 4 vCPUs (AMD EPYC).", "Together these used 11 vCPU-minutes."]}}